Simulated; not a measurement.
{"formula": "MnCo3Ga4", "space_group": "P4/mmm", "property": "phonon-limited electrical resistivity", "method": {"name": "Harmonic phonons and their coupling to each spin's electrons by linear response in PBEsol, without spin–orbit coupling, and then the Boltzmann equation with the spins held in the ground state's order, whose result our own script scales to the converged plasma energies", "program": "dft", "known_error": "It leaves out magnons and disorder of the spins, and in our tests it gave 0.24 to 0.79 times the measured resistivities of seven magnets that are ordered at 300 K, and Fe's current a polarisation of 21%, against 77% measured in a film (arXiv:2412.20531)."}, "notes": ["The mesh of phonons stands for a supercell 11 Å wide.", "The resistivity that is given without an axis is the inverse of the conductivity's mean over directions, any mean free path is a mean too, and each plasma energy a root mean square.", "The current is shared between the spins by Ziman's formula, as if only phonons scattered, and no collision flipped a spin.", "Magnons and disorder of the spins are left out. They add to the resistivity and mix the two spins' currents, the more so the nearer the ordering temperature is, which isn't calculated here.", "A magnet's phonons are interpolated plainly, with no correction from the mesh for the Fermi surface, which can put λ a fifth or more off.", "These numbers are for spins that are held in order, which can itself make directions differ. If the real crystal orders only below 300 K, or not at all, then at 300 K its current isn't polarised, and any disordered moments may scatter more than the phonons do.", "It's in PBEsol since we don't run r²SCAN's linear response on magnets.", "The remaining notes are on the crystal's structure and ground state.", "r²SCAN puts the magnetic metals Cr, Fe and Co too low in energy beside many of their compounds, so one that has been made can seem unstable, most of all where that element is among its competing phases.", "r²SCAN can give a metal moments that are too large, or that the real one lacks, and can choose the wrong order."], "caution": "Some of these results are doubtful; see the notes after them.", "structure": {"cell": {"a": 2.887, "c": 11.696}, "sites": [["Mn", "1a", 0, 0, 0], ["Co", "1b", 0, 0, 0.5], ["Co", "2g", 0, 0, 0.2593], ["Ga", "2h", 0.5, 0.5, 0.1417], ["Ga", "2h", 0.5, 0.5, 0.3801]], "relaxed_in": "r²SCAN", "starting_structure": "a calculated one from the Alexandria database"}, "values": {"resistivity_300K_microohm_cm": 11, "resistivity_by_axis_300K_microohm_cm": {"a": 12, "c": 9.6}, "current_weighted_mean_free_path_300K_nm": 22, "currents_spin_polarisation_towards_the_majority_percent": 40, "largest_size_of_that_polarisation_along_any_direction_percent": 43, "carriers_by_spin": {"majority": {"plasma_energy_eV": 3.2, "states_at_fermi_level_per_eV_per_atom": 0.2, "electron_phonon_coupling_lambda": 0.2, "transport_electron_phonon_coupling": 0.15}, "minority": {"plasma_energy_eV": 2.1, "states_at_fermi_level_per_eV_per_atom": 0.18, "electron_phonon_coupling_lambda": 0.16, "transport_electron_phonon_coupling": 0.17}}}, "ground_state": {"method": "r²SCAN", "program": "dft", "energy_above_hull_meV_per_atom": 39, "magnetic_order": "ferrimagnetic"}, "notes_on_the_results": {"notes": ["The values aren't for the structure given, but for the one to which it relaxes again in PBEsol, where its volume is 3.4% smaller and its cell's proportions change by 7%. The moments within its atoms' spheres are 55% below the ground state's, and its net moment is 2.37 μB per formula unit, against the ground state's 2.17.", "Any mean free path isn't scaled to the converged plasma energies, and its convergence wasn't checked. With an eighth of the points on the mesh for the Fermi surface, the resistivity differs by up to 3%. For a spin that carries much of the current, the density of states on the mesh for the Fermi surface is 4% below the converged one, so λ is probably about as much too low. The phonons' own mesh wasn't refined. At q = (0, 0, 0.5), q = (0.5, 0, 0.5) and q = (0.5, 0.5, 0.5) in the reciprocal axes of the cell that is given, where a distortion would double the primitive cell, the phonons are merely interpolated, so an instability there could be missed."]}, "run_times": {"this_property": ["PBEsol single point, 2 runs (8 atoms, spin-polarised): 9 s (98 k-points) and 19 s (900 k-points) on 4 vCPUs (AMD EPYC).", "PBEsol relaxation (8 atoms, 392 k-points, spin-polarised, 8 steps): 28 s on 4 vCPUs (AMD EPYC).", "PBEsol DFPT electron–phonon coupling with its ground state and Boltzmann resistivity (8 atoms, 432 k-points, 16-point q-mesh, 8,192-point fine k- and q-mesh, spin-polarised): 23 min on 60 vCPUs (Intel Xeon).", "Together these used 23 vCPU-hours."]}}